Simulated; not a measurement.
{"formula": "RuAl6", "space_group": "Cmcm", "property": "Raman spectrum", "method": {"name": "harmonic modes at Γ, from force constants by perturbation theory in r²SCAN", "program": "The DFT code, with our own scripts for the modes and their symmetries", "known_error": "In our tests on 8 metals, half of 23 measured Raman lines were met within 2.1%, but three were 13 to 15% off."}, "notes": ["The lines' areas aren't calculated.", "The k-points can move a metal's low modes far: in our tests a denser mesh raised one by half in one metal, and made a large imaginary one real in another.", "Wavevectors q are in the reciprocal axes of the conventional cell."], "caution": "Some of these results are doubtful; see the notes after them.", "values": {"lines_allowed_by_symmetry": 21, "strongest_line_cm-1": null, "strongest_line_percent_of_area": null, "strongest_line_efficiency_1e-9_per_cm_per_sr": null, "total_efficiency_1e-9_per_cm_per_sr": null, "lines": [{"frequency_cm-1": 39, "symmetry": "B2g", "kinetic_energy_and_motion": "Al 100%"}, {"frequency_cm-1": 89, "symmetry": "B1g", "kinetic_energy_and_motion": "Al 92%"}, {"frequency_cm-1": 125, "symmetry": "Ag", "kinetic_energy_and_motion": "Ru 62%, Al 38%"}, {"frequency_cm-1": 131, "symmetry": "B3g", "kinetic_energy_and_motion": "Al 93%"}, {"frequency_cm-1": 152, "symmetry": "B1g", "kinetic_energy_and_motion": "Al 66%, Ru 34%"}, {"frequency_cm-1": 166, "symmetry": "B2g", "kinetic_energy_and_motion": "Al 100%"}, {"frequency_cm-1": 176, "symmetry": "B1g", "kinetic_energy_and_motion": "Al 61%, Ru 39%"}, {"frequency_cm-1": 190, "symmetry": "B3g", "kinetic_energy_and_motion": "Al 71%, Ru 29%"}, {"frequency_cm-1": 228, "symmetry": "B3g", "kinetic_energy_and_motion": "Ru 61%, Al 39%"}, {"frequency_cm-1": 233, "symmetry": "Ag", "kinetic_energy_and_motion": "Al 76%, Ru 24%"}, {"frequency_cm-1": 247, "symmetry": "B1g", "kinetic_energy_and_motion": "Al 89%"}, {"frequency_cm-1": 264, "symmetry": "Ag", "kinetic_energy_and_motion": "Al 96%"}, {"frequency_cm-1": 279, "symmetry": "B2g", "kinetic_energy_and_motion": "Al 100%"}, {"frequency_cm-1": 291, "symmetry": "B1g", "kinetic_energy_and_motion": "Al 99%"}, {"frequency_cm-1": 312, "symmetry": "B2g", "kinetic_energy_and_motion": "Al 100%"}, {"frequency_cm-1": 342, "symmetry": "B3g", "kinetic_energy_and_motion": "Al 99%"}, {"frequency_cm-1": 347, "symmetry": "Ag", "kinetic_energy_and_motion": "Al 100%"}, {"frequency_cm-1": 355, "symmetry": "B1g", "kinetic_energy_and_motion": "Al 93%"}, {"frequency_cm-1": 369, "symmetry": "Ag", "kinetic_energy_and_motion": "Al 92%"}, {"frequency_cm-1": 432, "symmetry": "B3g", "kinetic_energy_and_motion": "Al 97%"}, {"frequency_cm-1": 458, "symmetry": "Ag", "kinetic_energy_and_motion": "Al 98%"}], "optical_modes_by_where_symmetry_allows_them": {"Raman": "6Ag + 6B1g + 4B2g + 5B3g", "infrared": "5B1u + 6B2u + 4B3u", "neither Raman nor infrared": "3Au"}}, "structure": {"cell": {"a": 7.463, "b": 6.514, "c": 8.934}, "sites": [["Ru", "4c", 0, 0.0353, 0.25], ["Al", "8e", 0.1805, 0, 0], ["Al", "8f", 0, 0.3577, 0.0988], ["Al", "8g", 0.1804, 0.7012, 0.25]], "relaxed_in": "r²SCAN", "starting_structure": "a calculated one from the Materials Project"}, "ground_state": {"method": "r²SCAN", "program": "dft", "energy_above_hull_meV_per_atom": 0, "magnetic_order": "none"}, "notes_on_the_results": {"notes": ["In r²SCAN the crystal has no gap, so any laser would be in resonance.", "Its harmonic spectrum, by frozen waves, leaves it unsettled whether any mode is imaginary. The lowest came out at 5i cm⁻¹ at q = (0, 0, 1/8)."]}, "run_times": {"this_property": ["r²SCAN DFPT Γ-point phonons with their ground state (14 atoms, 400 k-points): 7.7 min on 16 vCPUs (AMD EPYC)."]}}